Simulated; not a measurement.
{"formula": "C20H36I2N4NiO2", "space_group": "P-1", "property": "band gap under pressure", "method": {"name": "r²SCAN+rVV10, from cells of slightly less and more volume with the shape and atoms relaxed, at 0 K", "program": "dft", "known_error": "In our tests of r²SCAN on nine mostly stiff crystals without moments, the gap's dE/d ln V was on average 1.0 eV from the measured one and its dE/dP 7 meV per GPa, though a soft crystal's error per GPa can be many times that."}, "notes": ["Its molecules, chains or layers are only weakly bound to one another, so the modulus, and any slope per GPa, is rough.", "The slopes leave out spin–orbit coupling, which can change them.", "The remaining notes are on the crystal's structure and ground state.", "In a crystal of molecules, the gap in r²SCAN+rVV10 was typically 35 to 45% narrower than by G₀W₀ in our tests."], "caution": "Some of these results are doubtful; see the notes after them.", "values": {"gap_slope_with_pressure_meV_per_GPa": 49.1, "gap_slope_with_log_volume_eV": -0.54, "least_direct_gap_slope_with_log_volume_eV": -0.59, "hydrostatic_bulk_modulus_GPa": 11.0}, "structure": {"cell": {"a": 8.153, "b": 8.681, "c": 9.336, "alpha": 72.49, "beta": 74.41, "gamma": 80.29}, "sites": [["N", "2i", 0.0053, 0.2606, 0.1358], ["N", "2i", 0.2333, 0.7225, 0.9248], ["H", "2i", 0.0421, 0.5274, 0.7785], ["H", "2i", 0.0853, 0.9825, 0.3289], ["H", "2i", 0.0944, 0.1335, 0.4155], ["H", "2i", 0.1583, 0.5299, 0.4169], ["H", "2i", 0.2349, 0.3064, 0.159], ["H", "2i", 0.2461, 0.1467, 0.0741], ["H", "2i", 0.2203, 0.7601, 0.2091], ["H", "2i", 0.2527, 0.766, 0.4846], ["H", "2i", 0.2654, 0.8948, 0.5951], ["H", "2i", 0.271, 0.3395, 0.3983], ["H", "2i", 0.353, 0.5077, 0.8549], ["H", "2i", 0.3797, 0.4901, 0.4194], ["H", "2i", 0.3849, 0.8818, 0.9433], ["H", "2i", 0.4114, 0.9607, 0.2461], ["H", "2i", 0.4119, 0.0905, 0.3568], ["H", "2i", 0.4459, 0.7241, 0.1923], ["H", "2i", 0.4543, 0.7972, 0.5019], ["H", "2i", 0.4872, 0.6872, 0.9306], ["Ni", "1a", 0, 0, 0], ["C", "2i", 0.0808, 0.8141, 0.9258], ["C", "2i", 0.0903, 0.6044, 0.8262], ["C", "2i", 0.1626, 0.0769, 0.323], ["C", "2i", 0.1733, 0.2009, 0.1668], ["C", "2i", 0.2412, 0.5931, 0.8649], ["C", "2i", 0.2813, 0.4693, 0.3686], ["C", "2i", 0.3384, 0.0003, 0.348], ["C", "2i", 0.3274, 0.8564, 0.4905], ["C", "2i", 0.3386, 0.696, 0.1565], ["C", "2i", 0.3705, 0.7519, 0.9826], ["O", "2i", 0.3249, 0.5267, 0.2053], ["I", "2i", 0.178, 0.1731, 0.7609]], "relaxed_in": "r²SCAN+rVV10", "starting_structure": "a measured one from the Crystallography Open Database"}, "ground_state": {"method": "r²SCAN+rVV10", "program": "dft", "energy_above_hull_meV_per_atom": 157, "band_gap_eV": 2.07, "band_gap_with_spin_orbit_eV": 2.01, "magnetic_order": "none"}, "notes_on_the_results": {"notes": ["With 2% less and more volume (steps of 0.02 in ln V), and the shape and atoms relaxed, the pressure changes by +0.24 and −0.20 GPa, which is a bulk modulus of 11.0 GPa. Each 1% of volume changes a by 0.29%, b by 0.21% and c by 0.60%, and the angles too.", "The r²SCAN+rVV10 gap changes by +12 meV when squeezed and by −10 meV when stretched, so dE/d ln V is −0.54 eV and dE/dP is 49.1 meV per GPa.", "The least direct gap changes by +13 meV when squeezed and by −11 meV when stretched, so its dE/d ln V is −0.59 eV and its dE/dP is 53.8 meV per GPa.", "A slope of under 1 eV in the volume is within the method's error, so even its sign is unsure.", "The remaining notes are on the crystal's structure and ground state.", "Its volume ends 7% smaller than in the measured structure from which it began. The calculation leaves out thermal and zero-point expansion."]}, "run_times": {"this_property": ["r²SCAN+rVV10 relaxation in a fixed cell, 11 runs (65 atoms, 75 k-points): from 35 s (1 step) to 3.6 min (8 steps) on 16 vCPUs, summing to 21 min.", "r²SCAN+rVV10 single point with band energies, 3 runs (65 atoms, 18 k-points): from 12 s (bands at 66 k-points) to 38 s (bands at 57 k-points) on 16 vCPUs, summing to 85 s.", "Together these used 6.0 vCPU-hours."]}}